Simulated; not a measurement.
{"formula": "YbYAgS3", "space_group": "C2/m", "property": "Bader charges", "method": {"name": "r²SCAN, with Bader's analysis of the density", "program": "our DFT code", "known_error": "In our tests on over 100 crystals, our DFT code's and VASP's mean charges of an element differed by 0.01 e in the median, and by about 0.3 e at most, in perchlorates, where our DFT code's match a calculation with all the electrons."}, "notes": ["Sites are numbered by element in the order of the structure's list, and are given only where an element's atoms differ by 0.05 e or more.", "A Bader charge is not an oxidation state: in a salt it's usually smaller, and in an alloy it also counts how the atoms share the space.", "Our own script averages the atoms' charges, and gives any maximum of the density on a bond between two like atoms of a non-metal or metalloid to those atoms.", "Electrons between the atoms, as in an electride, count as an atom's unless the density has a maximum there.", "The values leave out spin–orbit coupling.", "The remaining notes are on the crystal's structure and ground state.", "r²SCAN binds trivalent Yb too weakly, by about 0.6 eV for each Yb atom beyond its usual error, and divalent YbCl₂ by 0.4, in our tests against measurement."], "caution": "The crystal's structure or ground state is in some doubt; see the notes after the results.", "values": {"mean_charges_e": {"Ag": 0.34, "Yb": 1.61, "Y": 1.98, "S": -1.31}, "charges_of_unlike_sites_e": {"S1": -1.21, "S2": -1.08, "S3": -1.43, "S4": -1.35}, "mean_basin_volumes_Å3": {"Ag": 19.4, "Yb": 16.6, "Y": 14.3, "S": 26.4}}, "structure": {"cell": {"a": 17.115, "b": 3.837, "c": 8.12, "beta": 103.88}, "sites": [["Ag", "4i", 0.0262, 0, 0.7152], ["Yb", "4i", 0.3672, 0, 0.928], ["Y", "4i", 0.3344, 0, 0.4082], ["S", "2a", 0, 0, 0], ["S", "2d", 0, 0.5, 0.5], ["S", "4i", 0.1705, 0, 0.3485], ["S", "4i", 0.1834, 0, 0.8406]], "relaxed_in": "r²SCAN", "starting_structure": "a calculated one from the Open Quantum Materials Database"}, "ground_state": {"method": "r²SCAN", "program": "our DFT code", "energy_above_hull_meV_per_atom": 75, "magnetic_order": "none"}, "notes_on_the_results": {"notes": ["The remaining notes are on the crystal's structure and ground state.", "r²SCAN puts ytterbium's filled 4f states too high, which often closes a gap. In that functional the crystal's electrons nearly fill whole bands, so the real one may well be a semiconductor.", "Spin–orbit coupling takes the ground state's density of states at the Fermi level from 0.41 to 0.00 per eV per atom."]}, "run_times": {"this_property": ["Our DFT code, r²SCAN single point with Bader charges (12 atoms, 405 k-points): 38 s on 16 vCPUs (Intel Xeon)."]}}